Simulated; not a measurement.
{"formula": "Pb3Bi2Se2S4", "space_group": "R-3m", "property": "refractive index and optical absorption", "method": {"name": "r²SCAN+rVV10 by independent particles, moved to HSE06's gap, without excitons, local fields, phonons or spin–orbit coupling", "program": "dft", "known_error": "In our test on PbTe, whose gap spin–orbit coupling nearly closes, this method falsely made it a solar cell of 28% efficiency."}, "notes": ["Local fields would lower the index and the absorption most for light polarised perpendicular to its layers. In our tests on four layered semiconductors, that index less the one within the layers was 0.2 to 0.6 too high, so a large birefringence may be half the real one, and a small one many times too small or of the wrong sign. If p, d or f levels of Pb and Bi form a band edge, spin–orbit coupling mixes them, which can brighten a weak or forbidden transition, though not one that parity forbids, and can shrink the spread between polarisations.", "The onsets share the error of HSE06's gap. In our tests on 56 compounds of Tl, Pb or Bi, HSE06 without spin–orbit coupling missed the measured gap by 0.5 eV on average, and was usually too wide.", "Coordinates of k are in the reciprocal axes of the conventional cell.", "The remaining notes are on the crystal's structure and ground state.", "The ground state's two gaps alone don't show whether spin–orbit coupling has inverted the bands.", "Without spin–orbit coupling, the gap in r²SCAN+rVV10 of a compound of Pb, Bi or Po can be far wider than the real one, as it is in PbTe and Bi₂Te₃.", "With spin–orbit coupling a gap in r²SCAN+rVV10 is usually too narrow, unless the bands are inverted, so it needn't be nearer the real one than the gap without."], "caution": "Some of these results are doubtful; see the notes after them.", "values": {"refractive_index_at_long_wavelengths": 3.78, "electronic_permittivity": 14.3, "refractive_index_at_589_nm": 4.83, "refractive_index_at_589_nm_by_polarisation": {"across c": 4.98, "along c": 4.54}, "birefringence_at_long_wavelengths": 0.097, "birefringence_at_589_nm": 0.436, "abbe_number": null, "onset_of_direct_absorption_at_1_per_μm_eV": 1.38, "onset_above_band_gap_eV": 0.51, "onset_of_direct_absorption_at_10_per_μm_eV": 2.06, "direct_absorption_at_589_nm_per_μm": 11, "efficiency_of_an_ideal_solar_cell_0.5_μm_thick_by_direct_absorption_percent": 21.1}, "structure": {"cell": {"a": 4.149, "c": 59.847}, "sites": [["Pb", "3a", 0, 0, 0], ["Pb", "6c", 0, 0, 0.275], ["Bi", "6c", 0, 0, 0.4507], ["Se", "6c", 0, 0, 0.1902], ["S", "6c", 0, 0, 0.0872], ["S", "6c", 0, 0, 0.3624]], "relaxed_in": "r²SCAN+rVV10", "starting_structure": "a guess, made by putting other elements into another crystal's structure, and relaxing or resizing it with learned potentials"}, "ground_state": {"method": "r²SCAN+rVV10", "program": "dft", "energy_above_hull_meV_per_atom": 5, "magnetic_order": "none"}, "notes_on_the_results": {"notes": ["Spin–orbit coupling takes much of HSE06's gap, so this spectrum, which lacks it, may be far from the real one.", "Every transition is moved up by 0.21 eV, which makes the least direct gap 0.87 eV, as in HSE06. That is also its band gap.", "The transition across r²SCAN+rVV10's least direct gap, at the zone-boundary point k = (0, 0, 1.5), is weak: its Kane energy 2|p|²/m is 0.64 eV, as a mean over polarisations (0.00 across c and 1.9 along c). The first transition at that point whose mean Kane energy is 1 eV or more lies 1.26 eV higher.", "Direct absorption that is under 1 per μm, but can still matter in a thick piece, begins at the least direct gap of 0.87 eV.", "Some polarisation reaches 1 per μm at 1.11 eV, and at 1.39 eV all of them do, a spread of 0.28 eV. By axis, it is first reached at 1.39 eV across c and 1.11 eV along c.", "Up to 8 eV, the mean ε₂, smoothed by 0.1 eV, has a peak of 35 at 3.3 eV.", "Light of 589 nm lies above the direct gap, so the index there is the real part of a complex one, which we haven't tested and which can change fast with the wavelength. The mean index rises by 0.5971 from 656 to 486 nm, for an Abbe number of 6.4, which doesn't count, since the crystal absorbs at or near those wavelengths.", "Sunlight (AM1.5G) offers 52.1 mA/cm² above the band gap of 0.87 eV, of which a film 500 nm thick on a mirror, with no reflection at its front, absorbs 39.7. With only the radiative loss of a perfect absorber with that gap, a film's efficiency would be 21.1%.", "Spin–orbit coupling, which is left out, narrows the least direct gap by 0.58 eV, and may move the onsets by as much. A solar cell's efficiency could be far from this one.", "Spin–orbit coupling may invert these bands, which would make this spectrum's edge false."]}, "run_times": {"this_property": ["HSE06 single point with band energies (11 atoms, 49 k-points, bands at 4 k-points): 69 s on 16 vCPUs (Intel Xeon).", "r²SCAN+rVV10 single point with independent-particle optics (11 atoms, 169 k-points, 118 bands, k·p interpolation between the k-points): 56 s on 4 vCPUs (Intel Xeon).", "r²SCAN+rVV10 single point with independent-particle optics (11 atoms, 169 k-points, 1 k-point for the optics, 18 empty bands): 48 s on 4 vCPUs (Intel Xeon).", "Together these used 25 vCPU-minutes."]}}